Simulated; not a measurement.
{"formula": "Ca2MgIr2", "space_group": "Immm", "property": "orbital make-up of the electronic states", "method": {"name": "r²SCAN, with Löwdin's projections of the states", "program": "our DFT code", "known_error": "In our tests on 61 crystals, our DFT code and VASP agreed within 0.05 eV on a centre and 1 point on a share nine times in ten, but another choice of orbitals often changes a share by 10 to 60% of itself, and typically moves a centre by 0.1 eV, or by 0.3 for an early metal's d and 0.7 for a metal's p."}, "notes": ["Our DFT code projects the states on free atoms' orbitals, made orthogonal by Löwdin's method, and our own script averages over energy, so counts and shares are approximate.", "A shell's centre is the mean energy of the middle 80% of its filled states, over all its element's atoms, and its marks are the means around their 10% and 90% points. Its count includes its share of the bonds, so a formally empty shell has one too.", "Energies are from the Fermi level, and states are counted down to −12 eV. A shell may have gaps between its marks, so its centre is a mean and needn't be a level. Weight in a distant band can pull a mark far out, and the centre too.", "Densities of states are of both spins, and are converged to about 5%, except beside narrow peaks and in dips. Those at the Fermi level are averaged over about 0.1 eV, so beside a steep edge they take in its tail.", "The rest of the states lies in shells that aren't named, such as most elements' outer s, or in no orbital, as between the atoms. Most metals' empty p shells aren't projected on, so their neighbours' counts and shares take in part of that weight.", "The empty d shell of Ca is projected on for the shares, and not for the counts.", "The d shell of Ca is wide enough to take in part of the neighbours' states, so its weight at the Fermi level can be too high.", "These states are calculated without spin–orbit coupling, which would split Ir 5d."], "caution": "The crystal's structure or ground state is in some doubt; see the notes after the results.", "structure": {"cell": {"a": 4.367, "b": 5.547, "c": 8.852}, "sites": [["Ca", "4i", 0, 0, 0.3001], ["Mg", "2b", 0, 0.5, 0.5], ["Ir", "4g", 0, 0.2728, 0]], "relaxed_in": "r²SCAN", "starting_structure": "a calculated one, made by putting other elements into a structure from the Materials Project or the Crystallography Open Database and relaxing it with the learned potential PET-OMat"}, "values": {"filled_shells": {"Ir 5d": {"electrons_per_atom": 8.6, "centre_eV": -2.25, "lower_mark_eV": -3.6, "upper_mark_eV": -0.9}}, "states_at_the_fermi_level_per_eV_per_atom": 0.51, "mean_states_per_eV_per_atom_in_ranges_from_the_fermi_level": {"−1.5 to 0 eV": 0.69, "−0.3 to 0 eV": 0.56, "0 to 0.3 eV": 0.5, "0 to 1.5 eV": 0.53}, "shares_at_the_fermi_level_percent": {"Ir 5d": 56, "Ca 3d": 15, "the rest": 30}, "states_at_the_fermi_level_per_eV_per_atom_of_its_element": {"Ca 3d": 0.18, "Ir 5d": 0.7}}, "ground_state": {"method": "r²SCAN", "program": "our DFT code", "energy_above_hull_meV_per_atom": 15, "magnetic_order": "ferromagnetic", "kind_of_order_is_decided_in_this_method": false}, "notes_on_the_results": {"notes": ["Within 1.5 eV of the Fermi level the density of states, per eV and atom and averaged over about 0.1 eV, is highest (1.73) at the lower end of that range. Within 1.5 eV of the Fermi level it is lowest (0.44) at −0.70 eV.", "The remaining notes are on the crystal's structure and ground state.", "The magnetic order is undecided, since the lowest states are too close to rank with confidence. DFT often gives a metal weak moments that the real one lacks, so this one's may not be real.", "The moments vanish in a run with spin–orbit coupling, so the magnetic order that is given may exist only without it."]}, "run_times": {"this_property": ["Our DFT code, r²SCAN single point with density of states, 2 runs (5 atoms, 9×9×9 k-mesh, 17×17×17 k-mesh for the density of states, spin-polarised): 43 to 44 s each on 16 vCPUs (AMD EPYC).", "Of these, the runs added for the analysis of the shells (methods run: r²SCAN) used 11 vCPU-minutes.", "Of these, the runs added for the analysis of the Fermi level (methods run: r²SCAN) used 12 vCPU-minutes.", "A calculation may also rest on runs that weren't added for it."]}}